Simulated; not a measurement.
{"formula": "AgScSnSe4", "space_group": "Imma", "property": "Bader charges", "method": {"name": "r²SCAN+rVV10, with Bader's analysis of the density", "program": "our DFT code", "known_error": "In our tests on over 100 crystals, our DFT code's and VASP's mean charges of an element differed by 0.01 e in the median, and by about 0.3 e at most, in perchlorates, where our DFT code's match a calculation with all the electrons."}, "notes": ["Sites are numbered by element in the order of the structure's list, and are given only where an element's atoms differ by 0.05 e or more.", "A Bader charge is not an oxidation state: in a salt it's usually smaller, and in an alloy it also counts how the atoms share the space.", "Our own script averages the atoms' charges, and gives any maximum of the density on a bond between two like atoms of a non-metal or metalloid to those atoms.", "Electrons between the atoms, as in an electride, count as an atom's unless the density has a maximum there.", "The values leave out spin–orbit coupling.", "The remaining notes are on the crystal's structure and ground state.", "r²SCAN+rVV10 puts Cu's and Ag's filled d levels too high, so such a compound's gap is typically 0.6 to 1.1 eV too narrow, and can close."], "structure": {"cell": {"a": 7.874, "b": 8.018, "c": 11.218}, "sites": [["Ag", "4e", 0, 0.25, 0.636], ["Sc", "4c", 0.25, 0.25, 0.25], ["Sn", "4a", 0, 0, 0], ["Se", "8h", 0, 0.0199, 0.2406], ["Se", "8i", 0.2362, 0.25, 0.0061]], "relaxed_in": "r²SCAN+rVV10", "starting_structure": "a calculated one from the Alexandria database"}, "values": {"mean_charges_e": {"Ag": 0.37, "Sc": 1.82, "Sn": 1.38, "Se": -0.89}, "charges_of_unlike_sites_e": {"Se1": -0.96, "Se2": -0.82}, "mean_basin_volumes_Å3": {"Ag": 23.5, "Sc": 10.8, "Sn": 17.3, "Se": 31.4}}, "ground_state": {"method": "r²SCAN+rVV10", "program": "our DFT code", "energy_above_hull_meV_per_atom": 20, "magnetic_order": "none"}, "run_times": {"this_property": ["Our DFT code, r²SCAN+rVV10 single point with Bader charges (14 atoms, 288 k-points): 41 s on 16 vCPUs (AMD EPYC)."]}}